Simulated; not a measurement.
{"formula": "C2H4CdIN5", "space_group": "P2_1/c", "property": "relaxed structure and formation energy", "method": {"name": "r²SCAN+rVV10", "program": "dft", "known_error": "On molecular and organic crystals with hydrogen in our tests, none with a Hubbard U, it put 14 formation energies 0.1 eV per atom below their measured enthalpies, and made volumes 5% too small, on average. Its competing phases and elements may have used any of our builds. Put on one zero, their energies agreed within 0.13 meV per atom in nine of ten, but about one magnetic run in fifty ended in another state."}, "notes": ["The values with spin–orbit coupling rest on a further run, with no atom moved. All the others leave it out.", "The hull is built from a list of measured and predicted phases of these elements, in the same method. Most of those were relaxed by a learned potential and then loosely by DFT, which in a few left the potential's cell as it was.", "The formation energy leaves out zero-point energy, which matters with so much hydrogen, and in our tests those of compounds rich in N–H bonds lay 0.06 to 0.19 eV per atom below their measured enthalpies.", "An organic compound can lie far above the hull and still keep, since its bonds change only over high barriers.", "The groups are judged by their atoms' distances, and leave out bonds to metals.", "A label such as C1 counts that element's sites, in the structure's order.", "The formation energy is relative to hcp Cd, graphite, N₂ molecules, H₂ molecules and solid I₂.", "Our list of phases has no other structure of this formula, so none was compared.", "The gap in r²SCAN+rVV10 is typically 20 to 30% too narrow, by our tests."], "values": {"formation_energy_eV_per_atom": -0.213, "energy_above_hull_meV_per_atom": 71, "cohesive_energy_eV_per_atom": 4.18, "band_gap_eV": 3.58, "gap_is_direct": false, "least_direct_gap_eV": 3.68, "density_g_per_cm3": 3.21, "volume_Å3_per_atom": 13.43, "magnetic_order": "none", "formation_energy_with_spin_orbit_eV_per_atom": -0.211, "band_gap_with_spin_orbit_eV": 3.57, "least_direct_gap_with_spin_orbit_eV": 3.67, "covalent_groups_of_non_metals_per_formula_unit": {"C2H4N5": 1}, "dimensions_of_bonding": 2, "is_polar": false, "nearest_neighbours_Å": {"N–H": 1.01, "C–N": 1.32, "Cd–N": 2.19, "Cd–I": 2.72}, "neighbours": {"Cd": "3 N (1 at 2.19, 1 at 2.22 and 1 at 2.25 Å) and 1 I at 2.72 Å [CdN₃I tetrahedron, angles 100 to 120°]", "C1 and C2": "3 N at 1.32 to 1.37 Å", "N1 and N2": "1 C at 1.32 to 1.33 Å, 1 N at 1.40 Å (C–N–N 106°) and 1 Cd at 2.19 to 2.22 Å", "N3": "2 C at 1.35 and 1.36 Å (104° apart) and 1 Cd at 2.25 Å", "N4 and N5": "2 H at 1.01 to 1.02 Å (110 to 115° apart) and 1 C at 1.35 to 1.37 Å", "H1": "1 N at 1.01 Å, facing 1 N at 2.40 Å (N–H···N 155°)", "H2": "1 N at 1.02 Å, facing 1 N at 2.12 Å (N–H···N 179°)", "H3": "1 N at 1.01 Å, facing 1 I at 3.23 Å (N–H···I 134°, beyond van der Waals contact)", "H4": "1 N at 1.02 Å, facing 1 I at 2.82 Å (N–H···I 154°)", "I": "1 Cd at 2.72 Å"}, "shortest_distances_of_other_pairs_Å": {"Cd–Cd": 3.8}, "lowest_mixture_of_other_formulas": [{"formula": "Cd(NH3)2I2", "space_group": "C2/m", "share_of_atoms": 0.423, "formation_energy_eV_per_atom": -0.53, "structure_is_by_analogy": true}, {"formula": "C3H6N6", "space_group": "P2_1/c", "share_of_atoms": 0.192, "formation_energy_eV_per_atom": -0.23}, {"formula": "N2", "space_group": "P4_2/mnm", "share_of_atoms": 0.154, "formation_energy_eV_per_atom": -0.047, "structure_is_from": "the Materials Project"}, {"formula": "CdCN2", "space_group": "R-3m", "share_of_atoms": 0.154, "formation_energy_eV_per_atom": -0.051, "structure_is_from": "the Materials Project"}, {"formula": "C", "share_of_atoms": 0.077}], "energy_above_that_mixture_meV_per_atom": 71}, "measured": ["Measured at an unlisted temperature: a = 7.114 Å, b = 9.956 Å, c = 10.731 Å and β = 108.28° (Zhai et al., Crystal Growth & Design, 2006; COD 4511507). The relaxed volume is 3.2% smaller. In the measured cell, the relaxed fractional coordinates put every atom but H within 0.10 Å of its measured place, and every H within 0.72 Å. A measured place of H is often rough, above all where it was found with X-rays, which hardly see H and put it too near the atom that it is bonded to.", "Measured: volume 13.88 Å³/atom (293 K, diffraction)."], "structure": {"cell": {"a": 7.044, "b": 9.802, "c": 10.692, "beta": 108.94}, "sites": [["Cd", "4e", 0.2129, 0.0744, 0.1421], ["C", "4e", 0.0243, 0.6649, 0.7732], ["C", "4e", 0.1901, 0.2411, 0.3924], ["N", "4e", 0.0432, 0.6047, 0.6665], ["N", "4e", 0.098, 0.1663, 0.9423], ["N", "4e", 0.1173, 0.2357, 0.2594], ["N", "4e", 0.1358, 0.6359, 0.8992], ["N", "4e", 0.3361, 0.1529, 0.4648], ["H", "4e", 0.091, 0.6788, 0.9708], ["H", "4e", 0.1987, 0.5418, 0.9207], ["H", "4e", 0.3898, 0.1743, 0.563], ["H", "4e", 0.4514, 0.1427, 0.4275], ["I", "4e", 0.3791, 0.5678, 0.2678]], "relaxed_in": "r²SCAN+rVV10", "before_relaxation": {"source": "a measured one from the Crystallography Open Database", "space_group": "P2_1/c", "cell": {"a": 7.114, "b": 9.956, "c": 10.731, "beta": 108.28}, "sites": [["Cd", "4e", 0.2084, 0.0781, 0.1452], ["C", "4e", 0.0216, 0.6631, 0.77], ["C", "4e", 0.1839, 0.2441, 0.3946], ["N", "4e", 0.0365, 0.5992, 0.664], ["N", "4e", 0.0995, 0.1611, 0.9437], ["N", "4e", 0.1148, 0.237, 0.2625], ["N", "4e", 0.126, 0.6315, 0.8949], ["N", "4e", 0.3249, 0.1561, 0.4663], ["H", "4e", 0.1094, 0.6768, 0.9588], ["H", "4e", 0.2091, 0.5661, 0.9104], ["H", "4e", 0.3649, 0.1604, 0.5506], ["H", "4e", 0.3734, 0.0965, 0.427], ["I", "4e", 0.3916, 0.5673, 0.2677]]}}, "notes_on_the_results": {"notes": ["DFT reaches this structure both by itself and after a learned potential has taken the relaxation's first steps. No distortion of lower symmetry was looked for, except any that an order of spins or orbitals brings, so the crystal may be unstable against one.", "Through its 3 N and 1 I, Cd shares corners with 4 C. Through its 3 N, each C shares corners with 2 Cd and 1 C (C–N–C 104°).", "The strongest bonds, judged by their lengths, form layers, and the shortest contact between those is H–H at 2.66 Å. Between atoms other than H it is N–N at 3.53 Å.", "The relaxed crystal is itself among the listed phases, and the Materials Project or the COD lists a sample in its space group.", "No moments survive from a start with parallel spins.", "The band gap is indirect, from a point near k = (0.39, 0, 0.22) to Γ. The least direct gap lies at Γ. Here k is in the reciprocal axes of the conventional cell."]}, "run_times": {"relaxation_and_ground_state": ["The learned potential PET-MAD, first guess at the structure, which DFT may not use (52 atoms): 34 s on 4 vCPUs (Intel Xeon).", "r²SCAN+rVV10 single point (52 atoms, 16 k-points, spin-polarised): 3 s on one H100 GPU.", "r²SCAN+rVV10 single point (52 atoms, 20 k-points, spin-polarised): 15 s on 16 vCPUs (AMD EPYC).", "r²SCAN+rVV10 single point (52 atoms, 12 k-points): 20 s on 4 vCPUs (Intel Xeon 6975P-C).", "r²SCAN+rVV10 relaxation, 3 runs (52 atoms): from 47 s (12 k-points, 8 steps) to 3.5 min (16 k-points, 11 steps) on 4 vCPUs (Intel Xeon), summing to 6.5 min.", "r²SCAN+rVV10 relaxation (52 atoms, 60 k-points, 2 steps): 22 s on 16 vCPUs (AMD EPYC).", "r²SCAN+rVV10 single point with band energies (52 atoms, 20 k-points, bands at 47 k-points): 26 s on 16 vCPUs (AMD EPYC).", "r²SCAN+rVV10 single point with band energies, 2 runs (52 atoms, 20 k-points): 26 s (bands at 10 k-points) and 30 s (bands at 24 k-points) on 4 vCPUs.", "r²SCAN+rVV10+SOC single point with band energies (52 atoms, 12 k-points, bands at 14 k-points): 34 s on 16 vCPUs (AMD EPYC).", "Together these used 59 vCPU-minutes and 3 s of an H100."]}}